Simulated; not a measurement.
{"formula": "Ca2MgAg", "space_group": "Amm2", "property": "electric field gradients and quadrupole couplings", "method": {"name": "r²SCAN", "program": "dft", "known_error": "In our tests on 74 crystals, 83 quadrupole couplings of various elements lay typically 10% from the measured ones, and within 25% four times in five, though small ones can be far off."}, "notes": ["The gradients are for atoms at rest. Vzz is the tensor's principal value of largest size. A coupling is the size of eQVzz/h, for the isotope's tabulated quadrupole moment Q (Stone, IAEA, INDC(NDS)-0833, 2021). A site's number counts its element's sites in the structure's order."], "caution": "Some of these results are doubtful; see the notes after them.", "values": {"sites": {"Ca1": {"Vzz_1e21_V_per_m2": -0.67, "asymmetry": 0.41, "isotope": "43Ca", "quadrupole_coupling_size_MHz": 0.665, "highest_NQR_line_MHz": 0.14}, "Ca2": {"Vzz_1e21_V_per_m2": -0.27, "asymmetry": 0.46, "isotope": "43Ca", "quadrupole_coupling_size_MHz": 0.262, "highest_NQR_line_MHz": 0.055}, "Mg": {"Vzz_1e21_V_per_m2": 0.89, "asymmetry": 0.29, "Vzz_axis": "along b", "isotope": "25Mg", "quadrupole_coupling_size_MHz": 4.27, "highest_NQR_line_MHz": 1.26}, "Ag": {"Vzz_1e21_V_per_m2": 4.03, "asymmetry": 0.33}}}, "structure": {"cell": {"a": 4.653, "b": 4.268, "c": 11.999}, "sites": [["Ca", "2a", 0, 0, 0], ["Ca", "2b", 0.5, 0, 0.2993], ["Mg", "2a", 0, 0, 0.7107], ["Ag", "2b", 0.5, 0, 0.5799]], "relaxed_in": "r²SCAN", "starting_structure": "a calculated one from the Open Quantum Materials Database"}, "ground_state": {"method": "r²SCAN", "program": "dft", "energy_above_hull_meV_per_atom": 74, "magnetic_order": "none"}, "notes_on_the_results": {"notes": ["At Ca1, Ca2 and Ag, a coarser mesh of k-points may change the gradient by up to a quarter, or by 0.04 × 10²¹ V/m² where it is small."]}, "run_times": {"this_property": ["r²SCAN single point with electric field gradients, 2 runs (4 atoms): 22 s (3,600 k-points) and 42 s (8,712 k-points) on 16 vCPUs (Intel Xeon)."]}}